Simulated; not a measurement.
{"formula": "C20H14SSe", "space_group": "P-1", "property": "effective masses", "method": {"name": "r²SCAN+rVV10 without spin–orbit coupling or phonons, as the bare bands' conductivity masses, averaged over each edge's carriers at 300 K", "program": "The DFT code and BoltzTraP2 26.3.1"}, "notes": ["A carrier's mass is the harmonic mean over directions.", "The distance to the next band is the least at one k-point, among the states within 0.1 eV of the edge.", "A density-of-states mass gives the effective density of states at 300 K, and can lie under the conductivity mass where a band isn't parabolic.", "Values are capped at 50 mₑ. A heavier mass is only rough, and the interpolation's noise can make it far too light.", "Coordinates of k are in the reciprocal axes of the conventional cell.", "The remaining notes are on the crystal's structure and ground state.", "In a crystal of molecules, the gap in r²SCAN+rVV10 was typically 35 to 45% narrower than by G₀W₀ in our tests."], "values": {"electron_mass_mₑ": 22, "electron_masses_by_direction_mₑ": {"at 2° from a": 9.6, "at 16° from the normal to the ab plane": 35, "at 14° from the normal to the ac plane": "over 50"}, "electron_density_of_states_mass_mₑ": 11, "effective_density_of_conduction_states_at_300_K_per_cm3": 9.2e+20, "conduction_bottom_at": "zone-boundary point k = (0, 0, 0.5)", "distance_to_the_next_conduction_band_eV": 0.05, "hole_mass_mₑ": 7.9, "hole_masses_by_direction_mₑ": {"along [101]": 3.2, "at 14° from the normal to the ac plane": 17, "at 26° from the normal to the bc plane": "over 50"}, "hole_density_of_states_mass_mₑ": 12, "effective_density_of_valence_states_at_300_K_per_cm3": 1.1e+21, "valence_top_at": "zone-boundary point k = (0, 0.5, 0)", "distance_to_the_next_valence_band_eV": 0.02}, "structure": {"cell": {"a": 8.069, "b": 8.05, "c": 12.824, "alpha": 82.1, "beta": 73.32, "gamma": 67.46}, "sites": [["C", "2i", 0.0183, 0.38, 0.2777], ["C", "2i", 0.0219, 0.2851, 0.707], ["C", "2i", 0.0216, 0.7662, 0.9863], ["C", "2i", 0.0514, 0.3166, 0.1635], ["C", "2i", 0.0595, 0.8449, 0.2683], ["C", "2i", 0.0815, 0.5409, 0.2585], ["C", "2i", 0.0773, 0.7034, 0.881], ["C", "2i", 0.1246, 0.1307, 0.424], ["C", "2i", 0.1621, 0.1896, 0.9544], ["C", "2i", 0.1598, 0.229, 0.3284], ["C", "2i", 0.236, 0.2746, 0.1026], ["C", "2i", 0.2443, 0.8008, 0.2104], ["C", "2i", 0.2662, 0.498, 0.1975], ["C", "2i", 0.2717, -0.0045, 0.4568], ["C", "2i", 0.2921, 0.209, -0.0011], ["C", "2i", 0.3431, 0.1914, 0.2662], ["C", "2i", 0.3484, 0.6261, 0.1744], ["C", "2i", 0.3595, 0.3048, 0.1621], ["C", "2i", 0.4529, 0.9596, 0.3951], ["C", "2i", 0.4897, 0.0592, 0.2996], ["H", "2i", -0.0157, 0.158, 0.4734], ["H", "2i", 0.0214, 0.0187, 0.7048], ["H", "2i", 0.1212, 0.7816, 1.022], ["H", "2i", 0.1653, 0.2502, 0.6609], ["H", "2i", 0.2038, 0.1418, 0.8727], ["H", "2i", 0.2211, 0.6709, 0.8351], ["H", "2i", 0.2488, 0.6377, 0.4288], ["H", "2i", 0.246, 0.9183, 0.532], ["H", "2i", 0.3063, 0.9028, 0.1937], ["H", "2i", 0.4362, 0.1722, 0.9532], ["H", "2i", 0.3688, 0.9654, 0.7483], ["H", "2i", 0.4926, 0.5899, 0.1284], ["H", "2i", 0.4356, 0.1445, 0.5767], ["H", "2i", 0.5024, 0.273, 0.1131], ["Se", "2i", 0.2465, 0.5688, 0.6448], ["S", "2i", 0.2668, 0.4802, 0.4857]], "relaxed_in": "r²SCAN+rVV10", "starting_structure": "a measured one from the Crystallography Open Database"}, "ground_state": {"method": "r²SCAN+rVV10", "program": "dft", "energy_above_hull_meV_per_atom": 175, "magnetic_order": "none"}, "notes_on_the_results": {"notes": ["Electrons, whose edge lies at the zone-boundary point k = (0, 0, 0.5): 9.57 mₑ at 2° from a, 34.6 at 16° from the normal to the ab plane and 350 at 14° from the normal to the ac plane, with a harmonic mean of 22.0. Their density-of-states mass, with all bands and valleys, is 11.0 mₑ. At the edge's own wavevector, the next band lies 0.15 eV higher. Among the states within 0.1 eV of the edge, that vertical distance falls to about 0.05 eV.", "Holes, whose edge lies at the zone-boundary point k = (0, 0.5, 0): 3.17 mₑ along [101], 17.0 at 14° from the normal to the ac plane and 270 at 26° from the normal to the bc plane, with a harmonic mean of 7.94. Their density-of-states mass, with all bands and valleys, is 12.2 mₑ. At the edge's own wavevector, the next band lies 0.09 eV lower. Among the states within 0.1 eV of the edge, that vertical distance falls to about 0.02 eV.", "The remaining notes are on the crystal's structure and ground state.", "Its volume ends 6% smaller than in the measured structure from which it began. The calculation leaves out thermal and zero-point expansion."], "on_the_method": {"known_error": "We have no test on crystals of molecules or on bands as narrow as its electrons' and holes', whose masses depend strongly on the functional, and whose real carriers often hop as small polarons."}}, "run_times": {"this_property": ["r²SCAN+rVV10 single point with band energies, 6 runs (72 atoms, 18 k-points): from 21 s (bands at 1 k-point) to 4.8 min (bands at 294 k-points) on 16 vCPUs (Intel Xeon), summing to 13 min.", "BoltzTraP2, band interpolation and Boltzmann transport (72 atoms, 12 bands, 564 irreducible k-points): 5 s on 4 vCPUs (AMD EPYC).", "Together these used 3.5 vCPU-hours."]}}